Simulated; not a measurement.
{"material": "amorphous B₅₁Zr₂₅Y₂₄ oxide", "family": "silicate glasses and oxynitrides", "design": {"base": "B", "second": "Zr", "second_percent": 25, "third": "Y", "third_percent": 24, "fourth": null, "fourth_percent": 0, "nitrogen": 0}, "nominal_atomic_percent": {"B": 19.43, "O": 61.9, "Y": 9.14, "Zr": 9.52}, "method": "The learned potential PET-MAD-S 1.6 cooled 6 melts of about 98 atoms (starting temperature 3500 to 4400 K) at 96 to 120 K/ps, with its pressure corrected to DFT's, to 45% of their starting temperature, and then to 300 K in a few ps. r²SCAN+rVV10 then relaxed each glass's atoms and volume at 0 K. Springs kept the hot anions from pairing. So fast a quench leaves more disorder than a real glass has, and the composition may really crystallise or unmix. VASP then calculated the cells in r²SCAN+rVV10 at one k-point, without spin. A cell counts as relaxed if no force is over 0.15 eV/Å. A learned potential proposes how the ions follow a strain or a field, and directions in which it slides are pinned. That can leave one cell's modulus a fifth too high. The moduli are Voigt's averages, an upper bound. Neighbours are counted within 1.32 times the cation's usual distance to its three nearest anions, and their means are over the cations. The mean bond length averages each kind of bond's median. The formation energy is from the elements' crystals and molecules, whose runs had their own cutoff and k-meshes, with no correction. The electrons' responses are plain r²SCAN's. The spectrum is of independent electrons on a finer mesh, with the empty bands raised by HSE06's shift. Tauc's line is fitted where α is 30,000 to 200,000 per cm, and no gap is given where it ends well below the cells' lowest transitions. The index is at 633 nm, from ε∞ in a finite field, with that spectrum's dispersion.", "check_against_measurements": {"summary": "Against measurements on dense films and bulk glasses of oxides and oxynitrides, this method's mean error, and its root-mean-square error in a change, were: density 1% low and 5% (45 cases); Young's modulus 18% low and 21% (29 cases); index 1% high and 3% (34 cases); dielectric constant κ 3% low and 37% (76 cases); Tauc gap 13% low and 23% (31 cases, and 1 with no value). Over amorphous materials of all sorts, they were 1% high and 2% for 50 bond lengths, and 1% high and 13% for 53 coordination numbers. No formation energy or thermal conductivity was compared.", "properties": {"density": {"bar": "met", "least_change_taken_as_resolved": "12%"}, "Young's modulus": {"bar": "missed, with an error in a change of 21% (23% among films), against a bar of 11% and 64% for predicting no change", "least_change_taken_as_resolved": "26%"}, "refractive index": {"bar": "missed, with an error in a change of 4.1% among films, against a bar of 3.5% and 19% for predicting no change", "least_change_taken_as_resolved": "7%"}, "dielectric constant κ": {"bar": "missed, with an error in a change of 37% (45% among films), against a bar of 15% and 90% for predicting no change", "least_change_taken_as_resolved": "57%"}, "Tauc gap": {"bar": "missed, with an error in a change of 23%, against a bar of 9% and 39% for predicting no change", "least_change_taken_as_resolved": "26%"}, "mean bond length": {"bar": "missed, with an error in a change of 2.7% among films, against a bar of 2% and 22% for predicting no change", "least_change_taken_as_resolved": "4%"}, "mean coordination number": {"bar": "missed, with an error in a change of 13% (15% among films), against a bar of 10% and 69% for predicting no change", "least_change_taken_as_resolved": "17%"}}}, "density_g_per_cm3": {"mean": 4.103, "standard_error": 0.035, "cells": 6}, "youngs_modulus_gpa": {"mean": 92.529, "standard_error": 2.523, "cells": 5}, "refractive_index": {"mean": 1.861, "standard_error": 0.008, "cells": 4}, "static_dielectric_constant": {"mean": 12.375, "standard_error": 0.134, "cells": 4}, "tauc_gap_ev": {"mean": 5.72, "standard_error": 0.046, "cells": 4}, "mean_coordination": {"mean": 4.982, "standard_error": 0.051, "cells": 6}, "mean_bond_length_angstrom": {"mean": 1.968, "standard_error": 0.007, "cells": 6}, "formation_energy_ev_per_atom": {"mean": -3.196, "standard_error": 0.003, "cells": 6}, "reuss_lower_bound_on_youngs_modulus_gpa": 69.869, "neighbours": {"B": {"O": {"number": 3.184, "median_distance_angstrom": 1.384}}, "O": {"B": {"number": 0.997, "median_distance_angstrom": 1.384}, "Y": {"number": 1.066, "median_distance_angstrom": 2.348}, "Zr": {"number": 1.003, "median_distance_angstrom": 2.145}}, "Y": {"O": {"number": 7.185, "median_distance_angstrom": 2.348}}, "Zr": {"O": {"number": 6.518, "median_distance_angstrom": 2.145}}}, "spectrum": {"note": "Near and below the gap it includes the defect states that so fast a quench leaves.", "photon_energy_ev": [4.7, 5.2, 5.7, 6.2, 6.7, 7.2, 7.7, 8.2, 8.7], "epsilon_2": [0.0, 0.002, 0.039, 0.289, 1.12, 2.011, 2.577, 3.003, 3.384]}, "notes_on_the_results": {"remarks": ["Cell 2 gave no elastic constants. They came out unstable, which this method's noise can cause.", "HSE06's highest filled and lowest empty levels at Γ, which may be a defect's, lie 5.53, 5.52, 5.24, 5.44 eV apart in the cells. It puts the six levels on each side of the gap 1.22 eV further apart, on average, than r²SCAN does.", "Tauc's line is fitted to the cells' mean r²SCAN spectrum of independent electrons, raised by that much, where α is 30,000 to 200,000 cm⁻¹. α first reaches 10,000 cm⁻¹ at 5.90 eV and 100,000 cm⁻¹ at 6.50 eV.", "The cells' own indices are 1.869, 1.868, 1.869, 1.837, and those cells' mean density is 4.095 g/cm³."]}, "run_times": ["melt and quench on the learned potential PET-MAD-S 1.6 (with VASP's single points, to correct its pressure), 6 runs (97 to 100 atoms): 5,645 to 7,369 s each on 4 vCPUs (AMD EPYC).", "r²SCAN+rVV10 relaxation in VASP, 6 runs (97 to 100 atoms): 272 to 1,552 s each on 16 vCPUs (AMD EPYC).", "r²SCAN response to a field in VASP, 4 runs (97 to 100 atoms): 928 to 1,736 s each on 16 vCPUs (AMD EPYC, Intel Xeon).", "r²SCAN+rVV10 force constants in VASP, 4 runs (97 to 100 atoms): 486 to 904 s each on 16 vCPUs (AMD EPYC).", "r²SCAN+rVV10 elastic constants in VASP, 5 runs (97 to 100 atoms): 769 to 1,232 s each on 16 vCPUs (AMD EPYC).", "HSE06 levels in VASP, 4 runs (97 to 100 atoms): 147 to 348 s each on 16 vCPUs (AMD EPYC, Intel Xeon).", "r²SCAN optical spectrum in VASP, 4 runs (97 to 100 atoms): 496 to 1,008 s each on 16 vCPUs (AMD EPYC).", "r²SCAN+rVV10 elastic constants in VASP, with no result: 1,916 s on 16 vCPUs (AMD EPYC)."]}